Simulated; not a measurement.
{"what": "the Sn 3d and O 1s XPS lines at a defect", "defect": "Sn in place of Ga", "passivant": "H", "place": "2.5 Å into the amorphous InGaZnO₄ from interface 1, amorphous InGaZnO₄ under amorphous Al₂O₃", "stack": "amorphous Al₂O₃ on amorphous InGaZnO₄", "series": ["XPS lines: H beside an impurity on one Ga site of amorphous InGaZnO₄ (at Ga3) in a stack of amorphous Al₂O₃ on amorphous InGaZnO₄, by the impurity", "XPS lines: H beside Sn on the Ga site of amorphous InGaZnO₄ in a stack of amorphous Al₂O₃ on amorphous InGaZnO₄, by its depth at interface 1, amorphous InGaZnO₄ under amorphous Al₂O₃"], "model": "The clean cell has 270 atoms and is 11.0 × 11.0 Å in the plane. It repeats 14 Å of amorphous InGaZnO₄ and 11 Å of amorphous Al₂O₃, with no vacuum. The periodic stack has 14 Å of amorphous InGaZnO₄ and 11 Å of amorphous Al₂O₃, with two abrupt interfaces and no hydrogen. Both glasses were melted and quenched together, with walls to keep their cations from mixing, on the learned potential NEP89, and then annealed on the learned potential PET-MAD, while a restraint kept the layers from polarising along the normal. This one was chosen from 8 that r²SCAN relaxed, by their energies, gaps, built-in fields and odd coordinations. r²SCAN aged it by keeping whichever of 630 local disturbances lowered it, and relaxed its atoms and its period at a fixed area. The disorder of so small a cell leaves a built-in field of about 0.4 V/nm in the amorphous InGaZnO₄, in r²SCAN. It is one model of many possible local structures.", "method": "XPS binding energies by ΔSCF in VASP 6.6.1, with plane waves to 420 eV and PAW potentials, in the screened hybrid HSE06, the meta-GGA r²SCAN and the GGA PBEsol, each self-consistent. A binding energy is the total energy with one core electron taken from one atom, less the ground state's, with the atoms held. The valence electrons relax about the hole. The hole is spherical and has no spin, and the other core electrons are frozen, so there are no multiplets, spin–orbit splittings, satellites or widths. The structures were relaxed beforehand in our DFT code's HSE06. The runs have the one k-point (¼, ¼, ¼). The electron leaves the cell, and the hole's periodic images are removed by this study's own solution of Komsa and Pasquarello's model, with the layers' calculated optical permittivities. That leaves a lone hole at its nearest interface, with the thick layer on each side going on for ever, and with any layer of under 8.5 Å between them as it is. No layer has free carriers. The defect has the lowest form that a search found near its site, from starts that were built by rule or proposed by learned potentials. It's named as it was built, and its bonds show what it became. Only a few of the added and near atoms have a hole. Most near ones were picked for a bond to an added atom or for the largest change of their potential in our DFT code, so they aren't typical. Each charge has the spin that a search for lower electronic states found in our DFT code, and keeps it with the hole. Of the charges that stayed at the defect, those given are up to three that HSE06 has lowest as the Fermi level crosses the upper half of the gap of amorphous InGaZnO₄, with the one at its top, and the neutral one of a bare O vacancy. None under −4 was tried, and those over +4 only for some impurities and added protons. The defect's own images are removed by that model too, with static permittivities, and its cell is lined up with the clean stack at the far atoms. The PAW files are Al_GW, Ga_d, H, In_d, O, Sn_d and Zn. VASP's warning from BRMIX comes once, as a charged cell's run starts from neutral atoms' densities, and is harmless there. Where mixing didn't settle, a run went on by direct minimisation, and any error from FEXCP is that first try's.", "known_errors": "Against measurements, this study's HSE06 values (r²SCAN's at metals) were off on average by 0.32 eV (28.4%) in 55 shifts of atoms at interfaces or defects (with the right sign in 50 of the 51 of 0.3 eV or more), 0.33 eV (12.1%) in 16 shifts between layers (with the right sign in 16 of the 16 of 0.3 eV or more) and 0.42 eV (42% of a typical shift of 1 eV) in 38 lines counted from another element's or from a metal's Fermi level. Our marks are 25% with nine right signs in ten for each of the first two groups, and 0.5 eV for the third. By those, the first misses. Without GeO₂'s values, whose miss led us to change Ge's PAW file, the first group was 0.29 eV (26.6%) off, and the first misses. 49 more measured values have no calculated one. A measured peak's assignment to a bonding is itself often inferred, and some were measured on another shell, as Ga's and Ge's 3d. Of the shifts in the first two groups, O's 12 were 0.50 eV (32.1%) off. As a test of the frozen core, HSE06's shifts between gas molecules were set against all-electron ΔSCF in PySCF: Sn 3d was, in one shift, 0.13 eV (4%) too large; O 1s was, on average over 15 shifts, 0.02 eV (1%) off. In r²SCAN, a cell of twice the area moved six shifts in three clean stacks by up to 0.04 eV (4% of a shift of 1 eV), and a 4 × 4 mesh of k-points by up to 0.01. A shift between two layers includes this model's interface dipole. Its error can only be judged from the band offsets, which have the functional's own error too. In our DFT code's HSE06 its barrier for holes from amorphous InGaZnO₄ into amorphous Al₂O₃, as a mean over its interfaces, is 1.21 eV (127%) under one laboratory's measurement, and has the opposite sign, so which side's band edge is the higher is probably wrong here. Over this study's defects the size checks average 0.02, 0.03 and 0.07 eV at charges 0, ±1 and ±2 (about 9, 3 and 6% of the initial-state changes), though far-reaching forms have none. At ±3 and ±4, where few have one, the correction for the defect's images averages 0.4 eV (25%). No higher charge has one, so those are the least sure. ", "notes": ["With the defect in charge +2, 11 bonds beyond the defect's own atoms have formed or broken, so the changes include a rearrangement of the stack."], "conventions": "A shift is positive where the binding energy is higher, and counts from a layer's mean line in the clean stack: O 1s from that of the amorphous InGaZnO₄ and O 1s from that of the amorphous Al₂O₃. A mean line is that of the layer's regular inner atoms, with their mean initial state and the mean screening of up to three of them. A shift's initial-state part is that of the core's Kohn–Sham level in the ground state, and its final-state part is the rest, which comes from how the hole is screened. Where both layers have an element, each atom's shift counts from the layer in which it lies. No shift between the two layers is given, since this model's interface dipole is probably far from a real stack's. Each binding energy is calculated as a difference from the same line in a gas, and put on an absolute scale by the measured Sn 3d₅/₂ at 492.74 eV in SnH₄ (as given in Avanzino and Jolly, Lawrence Berkeley Laboratory report LBL-3932, 1975, on an old scale that is probably about 0.2 eV low) and O 1s at 539.9 eV in H₂O (as given in Huang, J. Chem. Theory Comput., 20, 7990, 2024). A shift uses no measured value. The valence edge of amorphous InGaZnO₄ is its bulk's, at the layer's middle in the clean stack, in each functional's own bands, and a crystal's includes spin–orbit coupling. Its distance from this cell's last filled level is our DFT code's, with r²SCAN's for PBEsol. A measurement from the Fermi level is higher by that level's height over the edge. An IAO charge is an atom's charge in our DFT code's intrinsic atomic orbitals, in HSE06, without the hole. Atoms keep their numbers in the clean stack. A depth counts from the plane that divides two layers, which an interface's own atoms can lie on either side of. Interface 1 is amorphous InGaZnO₄ under amorphous Al₂O₃. Interface 2 is amorphous InGaZnO₄ over amorphous Al₂O₃. Added atoms follow the last. A change is an atom's binding energy with the defect, less its own in the clean stack. Places in Å count from the defect's centre, with z across the layers.", "mean_lines_of_the_clean_stack": [{"line": "O 1s", "layer": "amorphous InGaZnO₄", "inner_atoms": 45, "of_which_a_hole_counts_in_the_mean": 3, "shift_eV": "the zero", "O 1s binding energy from the valence edge of amorphous InGaZnO₄, eV": {"HSE06": 527.74, "r²SCAN": 528.57, "PBEsol": 528.93}, "standard_deviation_of_their_initial_state_shifts_in_PBEsol_eV": 0.34, "slope_of_the_layer's_initial_state_shifts_along_z_in_PBEsol_eV_per_nm": -0.08, "part of the line that is screening by the other layers, in the continuum model, eV": 0.02}, {"line": "O 1s", "layer": "amorphous Al₂O₃", "inner_atoms": 40, "of_which_a_hole_counts_in_the_mean": 3, "shift_eV": "the zero", "standard_deviation_of_their_initial_state_shifts_in_PBEsol_eV": 0.42, "slope_of_the_layer's_initial_state_shifts_along_z_in_PBEsol_eV_per_nm": 0.22, "part of the line that is screening by the other layers, in the continuum model, eV": -0.05}], "the_same_atoms_in_the_clean_stack": [{"atom": "O246", "place": "1.7 Å into the amorphous InGaZnO₄ from interface 1", "bonds_angstrom": {"Ga18": 1.814, "Zn47": 1.883, "In40": 2.163}, "bond_angles_degrees": [92, 125, 131], "iao_charge": -0.97, "O 1s shift, eV": {"HSE06": -0.69, "r²SCAN": -0.64, "PBEsol": -0.56}, "parts_of_PBEsol's_shift_eV": {"initial_state": -0.89, "final_state": 0.33}}, {"atom": "O266", "place": "2.2 Å into the amorphous InGaZnO₄ from interface 1", "bonds_angstrom": {"Ga6": 1.927, "Ga3": 2.001, "Zn47": 2.06, "Zn59": 2.128}, "iao_charge": -1.01, "O 1s shift, eV": {"HSE06": -0.22, "r²SCAN": -0.19, "PBEsol": -0.14}, "parts_of_PBEsol's_shift_eV": {"initial_state": -0.27, "final_state": 0.13}}], "with_the_defect": [{"charge": "+2", "net_spin_moment_mu_B": 0, "Fermi levels at which our DFT code's HSE06 has it lowest of the charges that stayed at the defect, in eV over the valence edge of amorphous InGaZnO₄ where that layer comes nearest, in a gap of 2.62 eV": [0.0, 2.62], "place": "2.0 Å into the amorphous InGaZnO₄ from interface 1", "new_bonds_angstrom": {"In31–O106": 2.12, "In40–O112": 2.23, "In40–O206": 2.27, "Zn41–O78": 2.13, "O74–Sn271": 2.08, "O103–Sn271": 2.0, "O132–Sn271": 2.21, "O138–Sn271": 2.05, "O246–H272": 0.97, "O266–Sn271": 2.17, "O268–Sn271": 1.98}, "broken_bonds_angstrom": {"In31–O112": 2.53, "In31–O206": 2.94, "In35–O91": 2.99, "In40–O103": 4.04, "In40–O246": 3.69, "Zn41–O81": 3.61, "Zn41–O132": 3.34}, "atoms_with_a_hole": [{"atom": "Sn271", "which": "added", "place": "2.7 Å into the amorphous InGaZnO₄ from interface 1", "bonds_angstrom": {"O268": 1.981, "O103": 1.999, "O138": 2.045, "O74": 2.077, "O266": 2.17, "O132": 2.206}, "iao_charge": 1.72, "Sn 3d₅/₂ binding energy from the valence edge of amorphous InGaZnO₄, eV": {"HSE06": 484.55, "r²SCAN": 485.13, "PBEsol": 485.27}}, {"atom": "O246", "which": "bonded to the added H", "place": "1.5 Å into the amorphous InGaZnO₄ from interface 1", "bonds_angstrom": {"H272": 0.973, "Ga18": 1.853, "Zn47": 1.938}, "bond_angles_degrees": [111, 112, 125], "iao_charge": -0.85, "O 1s shift, eV": {"HSE06": 1.92, "r²SCAN": 1.92, "PBEsol": 1.77}, "parts_of_PBEsol's_shift_eV": {"initial_state": 0.65, "final_state": 1.12}, "change_eV": {"HSE06": 2.61, "r²SCAN": 2.56, "PBEsol": 2.32}, "parts_of_PBEsol's_change_eV": {"initial_state": 1.54, "final_state": 0.78}}, {"atom": "O266", "which": "bonded to the added Sn", "place": "2.4 Å into the amorphous InGaZnO₄ from interface 1", "bonds_angstrom": {"Ga6": 1.992, "Zn47": 2.03, "Zn59": 2.039, "Sn271": 2.17}, "iao_charge": -1.05, "O 1s shift, eV": {"HSE06": 0.56, "r²SCAN": 0.56, "PBEsol": 0.53}, "parts_of_PBEsol's_shift_eV": {"initial_state": 0.48, "final_state": 0.05}, "change_eV": {"HSE06": 0.78, "r²SCAN": 0.75, "PBEsol": 0.67}, "parts_of_PBEsol's_change_eV": {"initial_state": 0.75, "final_state": -0.08}}], "near_atoms_angstrom": {"O268": [0.19, 1.06, 1.11], "O103": [0.08, -0.14, -1.66], "H272": [-1.01, -1.33, 0.67], "Sn271": [1.01, 1.33, -0.67], "O246": [-0.3, -1.99, 0.53], "Zn47": [1.41, -1.3, 1.12], "O266": [2.34, -0.36, -0.42], "Ga6": [1.61, -1.11, -2.12], "O105": [-2.75, -0.83, 1.22], "Ga12": [-0.85, 2.79, 1.11], "Ga18": [-0.57, -2.95, -1.03], "O74": [0.23, 3.24, -0.38], "Al169": [-2.53, 0.56, 2.25], "O138": [2.78, 2.23, -0.2], "O132": [1.19, 1.94, -2.79], "In40": [-3.69, -1.32, -0.79], "Al149": [-3.06, -2.41, 1.97], "Zn44": [1.9, 4.05, 0.34], "O130": [-3.33, -3.05, 0.2]}, "PBEsol's initial-state changes of the near atoms' lines, with no hole, eV": {"O268 1s": 0.66, "O103 1s": 0.2, "O246 1s": 1.54, "Zn47 2p": 0.67, "O266 1s": 0.75, "Ga6 2p": 0.41, "O105 1s": 0.79, "Ga12 2p": 0.4, "Ga18 2p": 0.77, "O74 1s": 0.66, "Al169 2p": 0.53, "O138 1s": 0.18, "O132 1s": 0.78, "In40 3d": 0.73, "Al149 2p": 0.52, "Zn44 2p": 0.29, "O130 1s": 1.12}}], "agreement_of_the_functionals_on_the_changes": {"margin": 0.1, "all methods": {"on_each_atom's_sign": {"agree": 2, "disagree": 0}, "on_each_pair's_order": {"agree": 1, "disagree": 0}}, "r²SCAN against HSE06": {"on_each_atom's_sign": {"agree": 2, "disagree": 0}, "on_each_pair's_order": {"agree": 1, "disagree": 0}, "mean_difference": -0.04, "mean_absolute_difference_as_percent_of_the_mean_size": 2.4, "mean_absolute_difference_in_changes_between_atoms_as_percent_of_their_mean_size": 1.1}, "PBEsol against HSE06": {"on_each_atom's_sign": {"agree": 2, "disagree": 0}, "on_each_pair's_order": {"agree": 1, "disagree": 0}, "mean_difference": -0.2, "mean_absolute_difference_as_percent_of_the_mean_size": 11.8, "mean_absolute_difference_in_changes_between_atoms_as_percent_of_their_mean_size": 9.8}}, "median minutes for one hole on 32 CPUs, with each functional starting from the last one's orbitals": {"PBEsol": 6.3, "r²SCAN": 5.9, "HSE06": 58.4}, "run_times": ["single points of the ground state in VASP, in PBEsol, then r²SCAN, then HSE06, 2 runs (270 to 271 atoms): 5,610 to 6,063 s each on 32 vCPUs (AMD EPYC, Intel Xeon).", "single points with a core hole in VASP, in PBEsol, then r²SCAN, then HSE06, 11 runs (270 to 271 atoms): 3,555 to 5,340 s each on 32 vCPUs (AMD EPYC, Intel Xeon)."]}